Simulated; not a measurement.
{"material": "amorphous SiO₂/largely crystalline HfO₂ with an oxide layer of 75% Zr and 25% Dy", "family": "dipole layers between amorphous silica and largely crystalline hafnia", "design": {"dopant": "Dy", "codopant": "Zr", "share": 75}, "added_cations_1e14_per_cm2": {"Dy": 1.81, "Zr": 5.44}, "method": "Learned potentials made this structure. NEP89 quenched the two films, and PET-MAD relaxed them, and then, with every mass set to 25 u, melted the middle of the stack at 5000 K, held it at 3200 K for 4.5 ps, cooled it to 1400 K in 9 ps and then to 100 K, and relaxed it. r²SCAN in our DFT code at 500 eV (PAW, Γ point, dipole correction) then relaxed it for up to 12 steps, towards 0.12 eV/Å. Atoms tagged 0 stayed where the potentials put them, and those tagged 2 moved as one body. The undoped stacks' and crystalline oxides' values were calculated beforehand in our DFT code, with the same PAW files. A threshold shift is the vacuum step of a blank, which is the same stack with a layer of HfO₂, less this stack's. The learned potential is poor for open 4f shells, so it melted Y in place of Dy, and only the DFT relaxation tells the two apart. There Dy is trivalent, with its 4f electrons held in the core, so their levels are left out of the gap.", "check_against_measurements": "This method missed its check: for six elements, differences between mean shifts were 0.32 V off, where 0.25 was allowed and predicting no change gives 0.44. That supports a large change's direction, and not its size. The other quantities are unchecked. Measured with Dy alone, in other stacks: about −0.25 V from a 1 nm cap, of which an unknown share reached the interface (Van Elshocht et al., Journal of Vacuum Science and Technology B 27, 209, 2009). No measured shift was compared for Zr.", "limits": "There is no silicon channel, gate metal or fixed charge, and the layer was put at the interface by hand. The potentials have no explicit long-range electrostatics. PET-MAD's energies favour large dipoles more than r²SCAN's do, so it probably exaggerates differences between layers. The slab's free faces can set its gap. The melt's height is fixed by an assumed volume for each oxide, which the added thickness mostly repeats.", "note": "This is one small glass. Its step scatters from glass to glass by 0.6 to 1.2 V, depending on the layer, so only the mean of many is a prediction. A state's shares are as our DFT code divides it among the atoms, and another division would give other shares.", "caution": "Some of these results are doubtful; see the notes after them.", "zero_of_the_shifts": "The blank only adds HfO₂ to HfO₂, which should shift nothing, yet its vacuum step lies 0.26 ± 0.05 V from that of the stack with no layer, for an unknown cause. So the zero of these shifts is unsure by about that much, and those from the blank were mostly more negative than the measured ones. This layer's mean shift is negative from the blank and positive from the stack with no layer, so the calculation doesn't show which way it moves a threshold.", "threshold_shift_of_all_cells_V": {"mean": -0.199, "standard_error": 0.063, "cells": 128, "mean_from_the_stack_with_no_layer": 0.065}, "r2SCAN": {"vacuum_step_hafnia_less_silica_eV": -1.047, "slab_gap_eV": 3.916, "highest_filled_state_shares": {"O": 0.94, "Si": 0.0, "Hf": 0.04, "Zr": 0.01, "Dy": 0.0}, "lowest_empty_state_shares": {"O": 0.5, "Si": 0.0, "Hf": 0.35, "Zr": 0.13, "Dy": 0.01}, "threshold_shift_V": -0.182, "largest_force_left_eV_per_angstrom": 0.098, "dopants": {"Dy": {"effective_coordination_number": 4.69, "oxygen_bond_angstrom": 2.244, "share_of_its_oxygens_on_Si": 0.0, "share_of_its_oxygens_on_Hf": 0.67}, "Zr": {"effective_coordination_number": 4.9, "oxygen_bond_angstrom": 2.053, "share_of_its_oxygens_on_Si": 0.23, "share_of_its_oxygens_on_Hf": 0.55}}, "Si_O_Si_bridges": 45, "oxygens_on_one_Si": 6, "O_O_bonds": 0}, "structure_from_the_learned_potentials": {"cell_angstrom": [10.5, 10.5, 29.0], "elements": "O Si O O Si Si O O O O O Si O Si O Si O O Si O O O O Si Si O Si O Si O Si O O O Si Si O O Si O O O Si O Si O Si Si Si O O O Si Si O O O Si O O O O O O O Si O O O O O O O O O Hf Hf O O O O O O O O Hf O O O O O O O Hf O O O O O O Hf Hf O O O O Hf O Hf Hf O O O Hf Hf O O O O Hf O O O Hf O Hf O O O Hf Hf Hf O Hf O Hf O Hf Hf Hf Hf O O Hf Zr O Zr O O O O Zr O Dy O O Zr O O Zr Dy O O O O O Zr", "tags": "10000011001001100010110110111100101010111001000100110000111000100000101021221112222212211222121221111221111112211112122111212222222222111122111111111111111111111111111", "positions_angstrom": [[8.459, 9.362, 9.468], [5.124, 1.172, 6.075], [5.323, 3.706, 8.413], [8.865, 1.651, 5.778], [7.66, 2.62, 6.297], [10.136, 1.412, 6.748], [8.344, 0.73, 12.105], [3.505, 1.086, 10.054], [8.237, 4.099, 6.044], [4.528, 6.225, 8.419], [0.274, 8.027, 12.155], [8.641, 9.618, 7.905], [7.549, 8.554, 5.053], [3.453, 4.09, 13.047], [3.14, 2.936, 11.926], [0.167, 6.698, 8.439], [8.772, 8.165, 7.203], [3.753, 8.69, 8.88], [2.965, 10.14, 9.329], [9.89, 0.076, 7.626], [9.544, 3.919, 10.082], [6.151, 1.489, 12.823], [0.75, 8.021, 7.643], [9.67, 7.082, 11.414], [1.33, 9.282, 11.945], [2.434, 0.303, 7.939], [7.308, 8.687, 10.394], [8.167, 7.744, 11.425], [2.883, 2.618, 10.367], [3.328, 4.042, 9.698], [5.025, 7.752, 8.464], [9.002, 6.321, 5.234], [6.38, 1.893, 10.153], [10.246, 2.674, 7.777], [9.868, 1.201, 11.696], [6.013, 2.256, 8.61], [0.473, 0.164, 12.287], [3.163, 4.462, 7.016], [10.332, 2.667, 9.4], [9.73, 5.589, 12.068], [6.476, 9.949, 10.978], [3.552, 1.296, 5.695], [1.809, 5.321, 6.713], [2.972, 3.313, 14.412], [9.44, 5.14, 6.263], [1.423, 5.681, 8.266], [2.34, 0.419, 6.329], [9.307, 4.038, 11.715], [8.935, 7.883, 5.594], [7.305, 10.165, 7.18], [1.906, 9.54, 10.432], [10.19, 2.712, 12.252], [4.047, 4.688, 8.408], [1.264, 8.144, 6.094], [5.156, 1.198, 7.713], [0.493, 4.634, 5.993], [6.24, 7.828, 9.544], [6.79, 0.981, 11.425], [9.722, 1.307, 10.081], [9.471, 5.82, 7.74], [0.996, 1.225, 5.923], [10.416, 8.448, 5.19], [7.842, 3.765, 12.292], [2.024, 6.709, 5.847], [6.22, 2.295, 5.585], [6.49, 9.203, 6.132], [7.465, 2.416, 7.901], [5.609, 8.139, 6.988], [10.214, 7.051, 9.904], [2.268, 9.375, 5.806], [1.356, 2.562, 9.888], [5.518, 10.246, 5.398], [4.388, 5.066, 23.897], [7.947, 10.428, 17.797], [6.873, 10.315, 22.129], [8.348, 3.315, 23.516], [9.572, 6.737, 19.759], [5.62, 8.635, 20.264], [5.704, 10.418, 15.619], [1.623, 3.312, 22.13], [4.39, 8.564, 23.893], [6.87, 3.316, 22.133], [9.595, 3.324, 21.929], [4.391, 1.565, 23.894], [0.085, 7.281, 18.128], [5.758, 5.066, 22.424], [4.348, 10.317, 21.936], [2.437, 2.411, 16.806], [7.707, 2.958, 17.611], [1.623, 6.812, 22.132], [1.948, 1.56, 23.944], [9.643, 1.567, 23.882], [3.569, 8.05, 15.279], [0.509, 5.062, 22.415], [4.949, 2.825, 17.905], [7.202, 8.566, 23.945], [1.947, 5.06, 23.945], [0.318, 1.448, 20.166], [5.421, 10.377, 18.253], [5.457, 1.532, 20.347], [1.278, 1.334, 18.275], [0.512, 8.561, 22.413], [4.344, 6.817, 21.938], [2.616, 10.176, 18.221], [3.084, 8.646, 20.21], [2.604, 5.455, 12.931], [6.38, 1.406, 17.058], [0.084, 3.279, 14.904], [6.86, 8.8, 18.442], [0.513, 1.561, 22.412], [7.203, 1.564, 23.944], [8.317, 8.577, 19.801], [8.608, 9.217, 14.664], [9.22, 0.008, 19.819], [4.44, 3.092, 19.811], [1.948, 8.563, 23.944], [10.357, 2.931, 18.046], [6.872, 6.815, 22.134], [1.625, 10.312, 22.127], [1.558, 8.521, 18.845], [5.262, 5.201, 16.522], [8.263, 1.696, 20.009], [9.641, 5.067, 23.889], [9.297, 3.379, 19.692], [9.643, 8.563, 23.885], [8.349, 6.813, 23.517], [4.343, 3.32, 21.939], [9.595, 6.816, 21.928], [7.201, 5.065, 23.947], [3.093, 3.311, 23.523], [8.349, 10.313, 23.514], [5.76, 1.564, 22.422], [9.598, 10.316, 21.928], [3.095, 10.311, 23.52], [0.347, 8.44, 20.393], [3.979, 3.645, 16.165], [5.675, 9.259, 13.314], [4.367, 7.039, 19.868], [3.095, 6.811, 23.523], [5.761, 8.565, 22.422], [4.086, 10.434, 19.745], [5.006, 5.072, 20.131], [0.134, 5.053, 20.306], [1.552, 1.94, 15.03], [4.026, 6.773, 16.728], [2.932, 1.796, 19.595], [4.145, 9.763, 14.357], [7.796, 1.542, 15.243], [5.497, 7.218, 18.156], [2.897, 6.888, 18.397], [0.106, 10.048, 18.342], [9.271, 2.632, 16.185], [7.904, 7.534, 17.199], [9.642, 8.737, 16.448], [5.043, 4.331, 13.342], [0.234, 1.006, 16.261], [7.188, 10.317, 14.142], [7.898, 4.272, 15.304], [2.822, 5.536, 15.783], [6.705, 3.347, 13.93], [7.308, 5.297, 17.198], [0.606, 7.586, 15.234], [5.466, 2.554, 15.475], [2.763, 0.615, 14.22], [2.489, 8.768, 12.977], [8.315, 5.178, 19.204], [2.054, 6.984, 14.208]]}, "structure_after_r2SCAN": {"cell_angstrom": [10.5, 10.5, 29.0], "elements": "O Si O O Si Si O O O O O Si O Si O Si O O Si O O O O Si Si O Si O Si O Si O O O Si Si O O Si O O O Si O Si O Si Si Si O O O Si Si O O O Si O O O O O O O Si O O O O O O O O O Hf Hf O O O O O O O O Hf O O O O O O O Hf O O O O O O Hf Hf O O O O Hf O Hf Hf O O O Hf Hf O O O O Hf O O O Hf O Hf O O O Hf Hf Hf O Hf O Hf O Hf Hf Hf Hf O O Hf Zr O Zr O O O O Zr O Dy O O Zr O O Zr Dy O O O O O Zr", "tags": "10000011001001100010110110111100101010111001000100110000111000100000101021221112222212211222121221111221111112211112122111212222222222111122111111111111111111111111111", "positions_angstrom": [[8.412, 9.386, 9.474], [5.124, 1.172, 6.075], [5.323, 3.706, 8.413], [8.865, 1.651, 5.778], [7.66, 2.62, 6.297], [10.136, 1.412, 6.748], [8.183, 0.803, 12.093], [3.42, 1.066, 10.085], [8.237, 4.099, 6.044], [4.528, 6.225, 8.419], [0.209, 7.936, 12.15], [8.641, 9.618, 7.905], [7.549, 8.554, 5.053], [3.095, 4.201, 12.975], [2.922, 2.98, 11.898], [0.167, 6.698, 8.439], [8.772, 8.165, 7.203], [3.753, 8.69, 8.88], [2.925, 10.119, 9.331], [9.89, 0.076, 7.626], [9.43, 3.9, 10.124], [5.934, 1.552, 12.75], [0.75, 8.021, 7.643], [9.588, 7.018, 11.391], [1.172, 9.275, 11.862], [2.434, 0.303, 7.939], [7.272, 8.691, 10.403], [8.114, 7.711, 11.4], [2.783, 2.606, 10.347], [3.291, 4.0, 9.657], [5.025, 7.752, 8.464], [9.002, 6.321, 5.234], [6.32, 1.844, 10.132], [10.246, 2.674, 7.777], [9.689, 1.191, 11.649], [6.013, 2.256, 8.61], [0.243, 0.084, 12.152], [3.163, 4.462, 7.016], [10.239, 2.679, 9.402], [9.62, 5.554, 12.085], [6.411, 9.895, 11.065], [3.552, 1.296, 5.695], [1.809, 5.321, 6.713], [2.516, 3.439, 14.313], [9.44, 5.14, 6.263], [1.423, 5.681, 8.266], [2.34, 0.419, 6.329], [9.16, 4.005, 11.765], [8.935, 7.883, 5.594], [7.305, 10.165, 7.18], [1.817, 9.494, 10.378], [10.069, 2.668, 12.283], [4.047, 4.688, 8.408], [1.264, 8.144, 6.094], [5.156, 1.198, 7.713], [0.493, 4.634, 5.993], [6.23, 7.828, 9.535], [6.665, 0.966, 11.435], [9.582, 1.33, 10.04], [9.471, 5.82, 7.74], [0.996, 1.225, 5.923], [10.416, 8.448, 5.19], [7.687, 3.777, 12.343], [2.024, 6.709, 5.847], [6.22, 2.295, 5.585], [6.49, 9.203, 6.132], [7.465, 2.416, 7.901], [5.609, 8.139, 6.988], [10.179, 7.028, 9.898], [2.268, 9.375, 5.806], [1.262, 2.544, 9.866], [5.518, 10.246, 5.398], [3.642, 5.297, 23.838], [7.291, 10.64, 17.784], [6.126, 10.545, 22.07], [7.601, 3.546, 23.457], [8.857, 6.942, 19.702], [4.902, 8.868, 20.201], [5.149, 10.564, 15.703], [0.876, 3.542, 22.072], [3.644, 8.794, 23.835], [6.123, 3.547, 22.075], [8.849, 3.554, 21.87], [3.644, 1.796, 23.835], [-0.579, 7.455, 18.088], [5.011, 5.297, 22.365], [3.602, 10.548, 21.878], [1.833, 2.641, 16.728], [7.134, 3.193, 17.608], [0.876, 7.042, 22.074], [1.202, 1.79, 23.885], [8.896, 1.798, 23.824], [2.97, 8.18, 15.312], [-0.237, 5.293, 22.357], [4.336, 2.977, 17.871], [6.456, 8.797, 23.886], [1.201, 5.29, 23.887], [-0.379, 1.647, 20.073], [4.77, 10.616, 18.247], [4.734, 1.771, 20.299], [0.62, 1.553, 18.183], [-0.234, 8.792, 22.354], [3.598, 7.048, 21.879], [1.954, 10.384, 18.169], [2.371, 8.867, 20.169], [2.24, 5.556, 12.815], [5.805, 1.615, 17.096], [-0.497, 3.589, 14.854], [6.172, 9.005, 18.376], [-0.234, 1.792, 22.354], [6.457, 1.795, 23.885], [7.599, 8.774, 19.741], [7.975, 9.28, 14.622], [8.549, 0.199, 19.734], [3.727, 3.322, 19.757], [1.202, 8.794, 23.885], [9.757, 3.199, 18.001], [6.125, 7.045, 22.075], [0.879, 10.543, 22.069], [0.865, 8.742, 18.811], [4.611, 5.361, 16.557], [7.579, 1.886, 19.944], [8.895, 5.298, 23.831], [8.593, 3.573, 19.61], [8.896, 8.794, 23.826], [7.602, 7.044, 23.458], [3.596, 3.551, 21.88], [8.849, 7.047, 21.87], [6.454, 5.295, 23.888], [2.347, 3.542, 23.464], [7.602, 10.544, 23.455], [5.014, 1.795, 22.363], [8.852, 10.546, 21.87], [2.349, 10.542, 23.461], [-0.392, 8.705, 20.323], [3.452, 3.765, 16.103], [5.055, 9.542, 13.329], [3.662, 7.266, 19.824], [2.348, 7.042, 23.464], [5.014, 8.796, 22.363], [3.4, 10.656, 19.692], [4.304, 5.303, 20.073], [-0.583, 5.278, 20.252], [0.955, 2.222, 14.942], [3.299, 6.881, 16.742], [2.237, 2.034, 19.504], [3.536, 9.922, 14.441], [7.288, 1.753, 15.202], [4.786, 7.452, 18.096], [2.176, 7.058, 18.397], [-0.56, 10.244, 18.221], [8.709, 2.918, 16.156], [7.253, 7.719, 17.157], [9.051, 8.801, 16.371], [4.686, 4.434, 13.276], [-0.362, 1.304, 16.188], [6.58, 10.475, 14.233], [7.347, 4.483, 15.284], [2.209, 5.652, 15.657], [6.328, 3.448, 13.883], [6.669, 5.527, 17.14], [0.076, 7.714, 15.136], [4.975, 2.714, 15.428], [2.103, 0.726, 14.318], [2.253, 8.861, 12.983], [7.607, 5.399, 19.155], [1.532, 7.067, 14.116]]}, "notes_on_the_results": {"known_limit": "Where our DFT code holds a lanthanide's 4f shell in the core, it uses pslibrary's PAW files with an added f projector. That projector was set by agreement with VASP, so a repeat in VASP isn't wholly independent. "}, "run_times": ["melt and quench of 2 cells with the learned potential PET-MAD, 64 runs (167 atoms): 2,020 to 5,222 s each on 4 vCPUs (AMD EPYC, Intel Xeon).", "r²SCAN relaxation in our DFT code, 128 runs (167 atoms): 122 to 805 s each on 16 vCPUs (AMD EPYC, Intel Xeon).", "HSE06 single point in our DFT code, 4 runs (167 atoms): 458 to 646 s each on 16 vCPUs (AMD EPYC)."]}